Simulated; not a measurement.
{"formula": "Rb3NpO4(OH)2·H2O", "space_group": "P2_1/c", "property": "relaxed structure and formation energy", "method": {"name": "r²SCAN", "program": "dft", "known_error": "On compounds of Pa to Cm in our tests, with or without rVV10, it missed over 50 measured formation enthalpies by 0.07 to 0.08 eV per atom and 147 volumes by 2.2% on average."}, "notes": ["The values with spin–orbit coupling rest on a further run, with no atom moved. All the others leave it out. With Pa to Cm we haven't tested the coupling's effect on the formation energy against measurement, and it can differ much between functionals and between programs.", "The hull is built from a list of measured and predicted phases of these elements, in the same method. Most of those were relaxed by a learned potential and then loosely by DFT, which in a few left the potential's cell as it was.", "In our tests the cohesive energies of Th to Cm missed by up to 1 eV per atom.", "The formation energy leaves out zero-point energy, which matters with so much hydrogen.", "A label such as Rb1 counts that element's sites, in the structure's order.", "The formation energy is relative to bcc Rb, α-Np, O₂ molecules and H₂ molecules.", "Our list of phases has no other structure of this formula, so none was compared.", "Neptunium has no stable isotope, so this crystal is radioactive.", "Where empty 5f levels set the gap, that in r²SCAN can be far narrower than a hybrid functional's, and we haven't tested it against measurement.", "With spin–orbit coupling a gap in r²SCAN is usually too narrow, so it needn't be nearer the real one than the gap without."], "caution": "Some of these results are doubtful; see the notes after them.", "structure": {"cell": {"a": 6.446, "b": 11.266, "c": 13.562, "beta": 116.89}, "sites": [["Rb", "4e", 0.0098, 0.2196, 0.2432], ["Rb", "4e", 0.2602, 0.6222, 0.0534], ["Rb", "4e", 0.4607, 0.54, 0.6324], ["Np", "4e", 0.3719, 0.2058, 0.592], ["O", "4e", 0.0482, 0.1652, 0.0098], ["O", "4e", 0.0591, 0.0197, 0.8615], ["O", "4e", 0.1991, 0.1096, 0.6418], ["O", "4e", 0.2593, 0.1162, 0.4588], ["O", "4e", 0.3131, 0.5739, 0.8244], ["O", "4e", 0.4578, 0.6967, 0.4581], ["O", "4e", 0.4904, 0.2089, 0.227], ["H", "4e", 0.0132, 0.1111, 0.0559], ["H", "4e", 0.0816, 0.5409, 0.7084], ["H", "4e", 0.0594, 0.0776, 0.9181], ["H", "4e", 0.2967, 0.513, 0.871]], "relaxed_in": "r²SCAN", "before_relaxation": {"source": "a calculated one from the Materials Project", "space_group": "P2_1/c", "cell": {"a": 6.642, "b": 11.564, "c": 13.841, "beta": 117.78}, "sites": [["Rb", "4e", 0.0077, 0.2205, 0.2419], ["Rb", "4e", 0.2584, 0.6209, 0.0517], ["Rb", "4e", 0.4642, 0.539, 0.6364], ["Np", "4e", 0.3732, 0.2061, 0.5916], ["O", "4e", 0.0564, 0.1685, 0.0029], ["O", "4e", 0.0728, 0.0206, 0.8606], ["O", "4e", 0.2004, 0.1128, 0.6403], ["O", "4e", 0.262, 0.1157, 0.46], ["O", "4e", 0.3118, 0.5802, 0.8173], ["O", "4e", 0.4568, 0.6992, 0.4576], ["O", "4e", 0.4894, 0.2069, 0.2252], ["H", "4e", 0.0156, 0.1202, 0.0492], ["H", "4e", 0.0717, 0.5433, 0.7066], ["H", "4e", 0.0783, 0.0776, 0.9176], ["H", "4e", 0.3042, 0.5184, 0.8642]]}}, "values": {"formation_energy_eV_per_atom": -1.896, "energy_above_hull_meV_per_atom": 0, "cohesive_energy_eV_per_atom": 4.28, "band_gap_eV": 1.76, "gap_is_direct": true, "least_direct_gap_eV": 1.76, "density_g_per_cm3": 4.61, "volume_Å3_per_atom": 14.64, "magnetic_order": "none", "formation_energy_with_spin_orbit_eV_per_atom": -1.916, "band_gap_with_spin_orbit_eV": 1.46, "least_direct_gap_with_spin_orbit_eV": 1.46, "dimensions_of_bonding": 3, "is_polar": false, "nearest_neighbours_Å": {"O–H": 0.97, "Np–O": 1.88, "Rb–O": 2.84}, "neighbours": {"Rb1": "9 O at 2.87 to 3.34 Å [2 more O at 3.74 Å]", "Rb2": "10 O at 2.84 to 3.33 Å", "Rb3": "11 O at 2.94 to 3.47 Å", "Np": "6 O (4 at 1.88 to 1.90 and 2 at 2.35 to 2.37 Å) [NpO₆ octahedron, uneven bonds]", "O1 and O5": "1 H at 0.97 Å, 1 Np at 2.35 to 2.37 Å and 4 Rb at 2.98 to 3.34 Å", "O2": "2 H at 1.00 and 1.01 Å (105° apart) and 5 Rb at 2.99 to 3.47 Å", "O3, O4 and O6": "1 Np at 1.88 to 1.90 Å and 4 Rb at 2.87 to 3.28 Å", "O7": "1 Np at 1.90 Å and 5 Rb at 2.84 to 3.35 Å", "H1": "1 O at 0.97 Å, facing 1 O at 2.03 Å (O–H···O 172°)", "H2 and H3": "1 O at 1.00 to 1.01 Å, facing 1 O at 1.62 to 1.65 Å (O–H···O 176 to 179°)", "H4": "1 O at 0.97 Å, facing 1 O at 1.96 Å (O–H···O 177°)"}, "shortest_distances_of_other_pairs_Å": {"Rb–Np": 3.76, "Rb–Rb": 3.95}, "lowest_mixture_of_other_formulas": [{"formula": "Rb2NpO4", "space_group": "I4/mmm", "share_of_atoms": 0.373, "formation_energy_eV_per_atom": -2.708, "structure_is_from": "the Materials Project"}, {"formula": "RbOH·H2O", "space_group": "Cmc2_1", "share_of_atoms": 0.32, "formation_energy_eV_per_atom": -1.292, "structure_is_from": "the Materials Project"}, {"formula": "Rb3NpO4(OH)2·3H2O", "space_group": "C2/c", "share_of_atoms": 0.28, "formation_energy_eV_per_atom": -1.661, "structure_is_from": "the Materials Project"}, {"formula": "O2", "space_group": "C2/m", "share_of_atoms": 0.027, "formation_energy_eV_per_atom": -0.028, "structure_is_from": "the Materials Project"}], "energy_above_that_mixture_meV_per_atom": -6}, "notes_on_the_results": {"notes": ["DFT reaches this structure both by itself and after a learned potential has taken the relaxation's first steps. No distortion of lower symmetry was looked for, except any that an order of spins or orbitals brings, so the crystal may be unstable against one.", "The relaxed crystal is itself among the listed phases, one from the Materials Project, and the Materials Project or the COD lists a sample in its space group.", "No moments survive from a start with parallel spins.", "The band gap is direct, at the zone-boundary point k = (0.5, 0, 0). The conduction bands are as low at Γ, to within 0.01 eV. Here k is in the reciprocal axes of the conventional cell.", "Its band edges weren't searched for again with spin–orbit coupling, so its gap with that may be too wide."]}, "run_times": {"relaxation_and_ground_state": ["The learned potential PET-OMat, first guess at the structure, which DFT may not use (60 atoms): 16 s on 4 vCPUs (AMD EPYC).", "r²SCAN single point, 6 runs (60 atoms): from 17 s (12 k-points) to 4.5 min (12 k-points, spin-polarised) on 16 vCPUs (AMD EPYC), summing to 11 min.", "r²SCAN relaxation, 2 runs (60 atoms, 12 k-points): 2.0 min (6 steps) and 2.3 min (8 steps) on 16 vCPUs (AMD EPYC).", "r²SCAN single point with band energies, 2 runs (60 atoms, 12 k-points): 35 s (bands at 21 k-points) and 62 s (bands at 60 k-points) on 16 vCPUs (AMD EPYC).", "r²SCAN+SOC single point with band energies (60 atoms, 12 k-points, bands at 12 k-points): 8.4 min on 16 vCPUs (AMD EPYC).", "Together these used 6.9 vCPU-hours."]}}